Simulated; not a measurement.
{"property": "core-level binding energies and their shifts (XPS)", "surface": "hydroxylated monoclinic HfO₂(-111), with 2.3 terminal OH and 2.3 bridging OH per nm²", "species": "What this step leaves on the surface.", "step": "First ligand exchange, on hydroxylated monoclinic HfO₂(-111), with 2.3 terminal OH and 2.3 bridging OH per nm²: WF₆ binds at O–H and loses F as HF", "equation": "O–H* + WF₆ → O–WF₅* + HF", "notation": "A star marks what is bound to the surface.", "molecules": ["WF₆, tungsten hexafluoride", "HF, hydrogen fluoride"], "structure_from": "r²SCAN+rVV10 in our DFT code relaxed it, after a search with a learned potential. Nothing here shows that the step occurs, and the product may have lower forms.", "series": ["Core levels after a step on several surfaces: WF₆ binds at X–H and loses F as HF, changing the surface", "Core levels after a step on hydroxylated monoclinic HfO₂(-111), with 2.3 terminal OH and 2.3 bridging OH per nm²: MF₆ binds at O–H and loses F as HF, changing the central atom M", "Core levels after a step on hydroxylated monoclinic HfO₂(-111), with 2.3 terminal OH and 2.3 bridging OH per nm²: WL₆ binds at O–H and loses L as HL, changing the ligand L", "Core levels after a step on hydroxylated monoclinic HfO₂(-111), with 2.3 terminal OH and 2.3 bridging OH per nm²: WF₆ loses one F after another, the first as it arrives from the gas, changing the number of ligands already lost"], "slab": "The slab was cut from the bulk crystal, with 3 trilayers, of which the lowest is held. Water was split on it, at places that were sought with the learned potential PET-MAD and ranked in r²SCAN+rVV10. Its back has the same ending, which is held too. Here its cell has 78 O, 36 Hf, 11 H, W and 5 F in all, on 1.31 nm², which makes 0.76 of the added species per nm². A terminal OH can lean over to bridge two Hf at almost no change of energy, so an adsorbate can move it. On the like face of ZrO₂ every OH is bridging.", "definition": "A binding energy is the energy that takes one electron out of that atom's core shell, with the other electrons relaxed and the nuclei held, as in the main line of an X-ray photoelectron spectrum (XPS). It counts from the clean face's vacuum level, with the substrate's own lines held where they are on the clean face, as spectra are aligned in practice. A measured spectrum counts from the sample's Fermi level, and so lies several eV lower, so it's the distances between the lines here, the substrate's included, that compare with one. A shift is this line less the other, so that a positive one is a higher binding energy. Its initial-state part is the change in the depth of the shell's Kohn–Sham level without a hole, and its final-state part is the rest, which is negative where the hole is better screened. Satellites, multiplets and vibrations are left out.", "method": "Plane-wave PAW DFT in VASP 6.6.1, in r²SCAN, HSE06 and PBEsol, all on that one structure, with a cutoff of 450 eV, real-space projectors, Gaussian smearing of 0.05 eV, the Γ point, and the Coulomb kernel cut off across the vacuum. The PAW files are O, Hf_sv_GW, H, W_sv_GW and F. Each energy is the difference of two self-consistent total energies, with and without the hole (ΔSCF). The hole is spherical and has no spin, and the rest of the core is frozen. The runs have no spin. The electron leaves the slab. Our own classical correction turns the thin slab, with a hole in every cell, into a thick solid with one hole. It treats the hole as a charge in a layered dielectric (after Komsa and Pasquarello, Phys. Rev. Lett. 110, 095505, 2013), whose permittivity is the slab's own answer to a field in r²SCAN. With a hole the bands' fillings are held, with few or no empty bands, so VASP's warnings of too few bands and of their order are expected. The energy is minimised until a step gains under 3 meV, or for at most 16 steps (twice, if those still gain over 30), in PBEsol from the ground state's orbitals, and then in each other functional from the last one's. That aims at the state which grows out of the ground state, though where the hole pulls an empty level down, electrons can drift into it. Charges are Bader's, from critic2, and count the hole's own. They're only a rough guide to a shift, since a hole makes its atom's basin swell, and the border between two atoms of one element moves easily. So a species' gain of Bader electrons overstates what the hole draws from the slab, most of all where its atom is bonded to the surface. A bond here is a distance within about 0.4 Å of the sum of two covalent radii.", "scale": "The calculation gives only differences, so each functional is made to match one measured line of each element, which no shift depends on: W 4f7/2 at 31.4 eV from the Fermi level in tungsten (as given by the X-Ray Data Booklet), with HSE06 made to match r²SCAN on a smaller cell of it; F 1s at 694.31 eV in HF gas (as given by Beach, 1985); Hf 4f7/2 at 14.2 eV from the Fermi level in hafnium (as given by the X-Ray Data Booklet), with HSE06 made to match r²SCAN on HfCl4 gas instead; O 1s at 539.9 eV in H2O gas (as given by Ozaki et al., 2016). ", "known_errors": "Our lab check was on OH, water and small molecules on oxides, half of them on TiO₂. r²SCAN missed 14 measured shifts between two lines of one element in one sample by 0.30 eV on average, or 11% of their mean size (HSE06 by 0.31 eV and PBEsol by 0.29 eV), and by 1.1 at most, and had the right sign in 14 of the 14 of 0.2 eV or more. It missed 4 distances between lines of unlike elements by 0.34 eV on average, or 0.16% (HSE06 by 0.26 eV and PBEsol by 0.53 eV), and by 0.5 at most. That met our own marks. It had no case like this one, with such a species on this sort of substrate, so these values' errors may be larger. A transition metal's own line in a compound is less sure: r²SCAN missed 6 measured shifts of Ti, Cr, Fe and Co between gases by 0.45 eV on average, or 18% (HSE06 by 0.30 eV). The scale of W and Hf is set in a metallic crystal, and carries over to other materials less well. On such scales r²SCAN's binding energies of gases were off from measurements by -0.1 to +0.1 eV for Sn, -1.2 to -0.3 eV for Ti, -1.1 to -0.3 eV for Cr, +0.3 to +0.4 eV for Fe and +0.2 to +0.9 eV for Co (at most 0.3%), and no other element was tested. A distance between such a line and another element's has that error too, and shifts between like compounds should be surer. On the molecules by which we chose the PAW files, r²SCAN's shifts differed on average from those of all-electron PySCF, whose whole core relaxes, by 0.07 eV for W (1%; 4 molecules; 0.03 eV in the final-state part alone), 0.03 eV for F (3%; 8 molecules; 0.01 eV in the final-state part alone), 0.04 eV for Hf (2%; 3 molecules; 0.25 eV in the final-state part alone) and 0.03 eV for O (2%; 8 molecules; 0.05 eV in the final-state part alone). In tests on a few insulators and semiconductors, a line moved by 0.03 eV on average and 0.16 at most with the holes twice as far apart, at the same coverage (21 holes, in PBEsol); by 0.03 eV on average and 0.10 at most with a thicker slab (9 holes, in PBEsol); by 0.01 eV on average and 0.08 at most with a finer k-mesh (15 holes, in PBEsol); by 0.03 eV on average and 0.13 at most with a cutoff of 600 eV and exact projectors (9 holes, in r²SCAN). Between our thin slabs of one compound, the distance of the substrate's own lines from each other varies by up to about 0.4 eV (0.7 in SrTiO₃). No shift of a surface species from a free molecule was checked against measurements, and such a one also has the error of the face's vacuum level. The lines are for this coverage, and include the field of the species in the other cells. In three PBEsol tests outside metals, a quarter of the coverage moved a line by 0.14 to 0.37 eV, or 14 to 27% of the species' change to the vacuum level. A line also depends on its structure: bonds 0.02 Å shorter moved one molecule's Hf 4f by 0.22 eV.", "doubts_on_the_structure": ["Each line's atom is described by its bonds in the structure that was used."], "substrate": {"about": "Its own lines are of a hole on one atom near the clean slab's middle, which is only 5 Å under its outermost atoms, moved by their initial-state shifts to the mean of that element's atoms there.", "binding_energy_eV": {"Hf 4f7/2": {"r²SCAN": 21.33, "HSE06": 21.31, "PBEsol": 20.97}, "O 1s": {"r²SCAN": 535.2, "HSE06": 535.2, "PBEsol": 535.35}}, "standard_deviation_of_those_atoms'_levels_in_r²SCAN_eV": {"Hf": 0.05, "O": 0.21}, "electronic_permittivity_in_the_slab's_middle_in_r²SCAN": 4.5, "change_of_the_vacuum_level_from_the_clean_face's_in_r²SCAN_eV": 0.83}, "lines": [{"line": "W 4f7/2", "atom": "W1", "which_is": "W in F5W, bonded to 5 F, and to 2 O of the surface", "atoms_like_it_with_itself": 1, "bond_lengths_ang": {"F": [1.84, 1.85, 2.1, 2.11, 2.15], "surface O": [1.7, 1.98]}, "height_over_the_clean_face's_outermost_heavy_atom_ang": 0.9, "doubt": "Its energy was slow to settle, probably as electrons drifted into a level that the hole pulls down. So every functional's value may include some or all of that transfer, and a measured line may be split, or lie higher. ", "binding_energy_eV": {"r²SCAN": 41.63, "HSE06": 42.04, "PBEsol": 41.09}, "shifts": [{"from": "free WF6's W bonded to 6 F", "eV": {"r²SCAN": -4.24, "HSE06": -4.4, "PBEsol": -4.09}, "initial-state_part_in_r²SCAN_eV": -2.46, "final-state_part_in_r²SCAN_eV": -1.78}], "in_r²SCAN": {"bader_charge_without_and_with_the_hole_e": [3.17, 3.04], "species'_gain_of_bader_electrons_with_the_hole": 0.67, "correction_for_the_hole's_images_already_included_eV": 2.58}}, {"line": "F 1s", "atom": "F2", "which_is": "F in F5W, bonded to W, and to Hf of the surface", "atoms_like_it_with_itself": 2, "bond_lengths_ang": {"W": [2.1], "surface Hf": [2.13]}, "height_over_the_clean_face's_outermost_heavy_atom_ang": 0.3, "binding_energy_eV": {"r²SCAN": 689.87, "HSE06": 689.84, "PBEsol": 689.86}, "shifts": [{"from": "free WF6's F bonded to W", "eV": {"r²SCAN": -3.52, "HSE06": -3.61, "PBEsol": -3.48}, "initial-state_part_in_r²SCAN_eV": -2.26, "final-state_part_in_r²SCAN_eV": -1.26}], "in_r²SCAN": {"bader_charge_without_and_with_the_hole_e": [-0.71, -0.01], "species'_gain_of_bader_electrons_with_the_hole": 0.23, "range_of_the_like_atoms'_initial-state_shifts_from_this_one_eV": [0.0, 0.08], "correction_for_the_hole's_images_already_included_eV": 2.53}}, {"line": "F 1s", "atom": "F3", "which_is": "F in F5W, bonded to W, and to Hf of the surface", "atoms_like_it_with_itself": 1, "bond_lengths_ang": {"W": [2.11], "surface Hf": [2.09]}, "height_over_the_clean_face's_outermost_heavy_atom_ang": 0.0, "binding_energy_eV": {"r²SCAN": 690.3, "HSE06": 690.27, "PBEsol": 690.26}, "shifts": [{"from": "free WF6's F bonded to W", "eV": {"r²SCAN": -3.1, "HSE06": -3.18, "PBEsol": -3.08}, "initial-state_part_in_r²SCAN_eV": -1.83, "final-state_part_in_r²SCAN_eV": -1.27}], "in_r²SCAN": {"bader_charge_without_and_with_the_hole_e": [-0.72, -0.02], "species'_gain_of_bader_electrons_with_the_hole": 0.23, "correction_for_the_hole's_images_already_included_eV": 2.5}}, {"line": "F 1s", "atom": "F4", "which_is": "F in F5W, bonded to W", "atoms_like_it_with_itself": 1, "bond_lengths_ang": {"W": [1.85]}, "height_over_the_clean_face's_outermost_heavy_atom_ang": 2.2, "binding_energy_eV": {"r²SCAN": 689.85, "HSE06": 689.84, "PBEsol": 689.88}, "shifts": [{"from": "free WF6's F bonded to W", "eV": {"r²SCAN": -3.54, "HSE06": -3.61, "PBEsol": -3.47}, "initial-state_part_in_r²SCAN_eV": -2.33, "final-state_part_in_r²SCAN_eV": -1.21}], "in_r²SCAN": {"bader_charge_without_and_with_the_hole_e": [-0.59, 0.06], "species'_gain_of_bader_electrons_with_the_hole": 0.34, "correction_for_the_hole's_images_already_included_eV": 2.78}}, {"line": "F 1s", "atom": "F5", "which_is": "F in F5W, bonded to W", "atoms_like_it_with_itself": 1, "bond_lengths_ang": {"W": [1.84]}, "height_over_the_clean_face's_outermost_heavy_atom_ang": 2.1, "binding_energy_eV": {"r²SCAN": 690.23, "HSE06": 690.23, "PBEsol": 690.23}, "shifts": [{"from": "free WF6's F bonded to W", "eV": {"r²SCAN": -3.16, "HSE06": -3.22, "PBEsol": -3.11}, "initial-state_part_in_r²SCAN_eV": -1.92, "final-state_part_in_r²SCAN_eV": -1.24}], "in_r²SCAN": {"bader_charge_without_and_with_the_hole_e": [-0.58, 0.06], "species'_gain_of_bader_electrons_with_the_hole": 0.36, "correction_for_the_hole's_images_already_included_eV": 2.78}}, {"line": "Hf 4f7/2", "atom": "Hf6", "which_is": "surface Hf bonded to 6 O, and to F of the species", "atoms_like_it_with_itself": 3, "bond_lengths_ang": {"O": [1.99, 2.09, 2.15, 2.15, 2.18, 2.41], "species F": [2.08]}, "height_over_the_clean_face's_outermost_heavy_atom_ang": -1.5, "binding_energy_eV": {"r²SCAN": 21.62, "HSE06": 21.62, "PBEsol": 21.25}, "shifts": [{"from": "the substrate's own line", "eV": {"r²SCAN": 0.29, "HSE06": 0.31, "PBEsol": 0.28}, "initial-state_part_in_r²SCAN_eV": 0.09, "final-state_part_in_r²SCAN_eV": 0.2}], "in_r²SCAN": {"bader_charge_without_and_with_the_hole_e": [2.68, 2.85], "range_of_the_like_atoms'_initial-state_shifts_from_this_one_eV": [-0.01, 0.1], "correction_for_the_hole's_images_already_included_eV": 2.31}}, {"line": "O 1s", "atom": "O7", "which_is": "surface O bonded to 3 Hf, and to W of the species", "atoms_like_it_with_itself": 1, "bond_lengths_ang": {"Hf": [2.24, 2.29, 2.41], "species W": [1.98]}, "height_over_the_clean_face's_outermost_heavy_atom_ang": -1.1, "binding_energy_eV": {"r²SCAN": 536.13, "HSE06": 536.19, "PBEsol": 536.21}, "shifts": [{"from": "the substrate's own line", "eV": {"r²SCAN": 0.93, "HSE06": 1.0, "PBEsol": 0.86}, "initial-state_part_in_r²SCAN_eV": 0.75, "final-state_part_in_r²SCAN_eV": 0.18}], "in_r²SCAN": {"bader_charge_without_and_with_the_hole_e": [-1.27, -0.79], "correction_for_the_hole's_images_already_included_eV": 2.44}}, {"line": "O 1s", "atom": "O8", "which_is": "surface O bonded to W of the species", "atoms_like_it_with_itself": 1, "bond_lengths_ang": {"species W": [1.7]}, "hydrogen_bonds": ["accepted from O, 1.92 Å from the H"], "height_over_the_clean_face's_outermost_heavy_atom_ang": 1.0, "binding_energy_eV": {"r²SCAN": 536.37, "HSE06": 536.46, "PBEsol": 536.39}, "shifts": [{"from": "the substrate's own line", "eV": {"r²SCAN": 1.16, "HSE06": 1.27, "PBEsol": 1.04}, "initial-state_part_in_r²SCAN_eV": 1.05, "final-state_part_in_r²SCAN_eV": 0.11}], "in_r²SCAN": {"bader_charge_without_and_with_the_hole_e": [-0.85, -0.54], "correction_for_the_hole's_images_already_included_eV": 2.62}}], "agreement_of_the_functionals": {"shifts_whose_sign_they_agree_on": 8, "shifts_whose_sign_they_disagree_on": 0, "their_mean_span": "0.15 eV, or 6% of the shifts' mean size"}, "clean_face's_top_atoms'_binding_energies_in_r²SCAN_eV": ["O bonded to H and Hf, 0.0 Å deep: 535.96", "Hf bonded to 7 O, 1.9 Å deep: 21.28", "Hf bonded to 7 O, 2.2 Å deep: 21.59", "O bonded to H and 2 Hf, 0.6 Å deep: 536.22", "O bonded to 3 Hf, 1.3 Å deep: 534.75", "O bonded to 3 Hf, 1.2 Å deep: 535.15", "Hf bonded to 6 O, 1.9 Å deep: 21.52", "O bonded to 4 Hf, 2.8 Å deep: 535.51", "O bonded to 3 Hf, 2.0 Å deep: 534.75", "O bonded to 3 Hf, 1.7 Å deep: 535.11", "O bonded to 3 Hf, 3.2 Å deep: 535.19"], "structure": {"about": "In Å, with z along the outward normal. The atoms with lines are numbered, and the rest of the species and the slab's nearest atoms follow.", "cell_ang": [[11.87, 0.0, 0.0], [-4.945, 11.033, 0.0], [0.0, 0.0, 23.0]], "atoms": ["W1 0.00 0.00 0.00", "F2 1.16 -1.65 -0.58", "F3 -1.56 1.12 -0.88", "F4 -0.71 1.05 1.36", "F5 1.35 -0.20 1.24", "Hf6 1.41 2.19 -2.40", "O7 0.30 0.10 -1.96", "O8 -1.20 -1.20 0.14", "F 0.87 1.93 -0.41", "H -2.66 -2.04 -0.79", "O 2.64 3.69 -2.82", "O 2.30 1.09 -3.93", "Hf -1.67 0.59 -2.90", "Hf 0.90 -1.99 -2.67", "O -0.35 2.11 -3.62", "O 3.16 1.29 -1.52", "O 0.31 4.04 -2.06", "O -1.15 -1.40 -3.44", "O -2.76 2.42 -2.85", "H 3.65 1.96 -0.99", "O 2.90 -1.34 -2.66", "O -0.38 -3.53 -2.03", "O -3.56 0.03 -2.57", "O -3.20 -2.46 -1.48", "O 1.99 -3.73 -2.81", "Hf 1.54 5.53 -2.80", "O 3.73 -3.81 -0.88", "Hf 4.10 0.26 -3.09", "Hf -1.47 3.99 -3.10"]}, "run_times": ["the ground state of a slab in VASP, in PBEsol and then r²SCAN and then HSE06, with its answer to a field (131 atoms): 5,139 s on 16 vCPUs (AMD EPYC).", "a core hole of a slab in VASP, in PBEsol and then r²SCAN and then HSE06, 8 runs (131 atoms): 2,047 to 3,681 s each on 16 vCPUs (AMD EPYC, Intel Xeon)."]}